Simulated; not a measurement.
{"formula": "MgCd2O3", "space_group": "Cc", "property": "Seebeck coefficient against doping and temperature", "of": {"carriers": "electrons"}, "method": {"name": "Boltzmann equation at a constant relaxation time, on r²SCAN's bands with spin–orbit coupling", "program": "The DFT code and BoltzTraP2 26.3.1", "known_error": "In our only tests with gaps over 1 eV in r²SCAN, on three oxides and TiCoSb, whose gaps reach 2.2 eV, it fell short of all 14 measured coefficients, typically by a third."}, "notes": ["BoltzTraP2 interpolated the bands from 285 k-points that symmetry leaves distinct, and misses further points near the edges by about 1 meV.", "Each mass is that of one parabolic band with as many electrons and the same conductivity or Seebeck coefficient. Those are of the electrons alone, and count the undoped crystal's own among them.", "The values without an axis are for grains of all orientations side by side. In so low a symmetry the axes are the conductivity's principal ones, which are found anew at each doping and temperature.", "While one sign of carrier conducts, the coefficient depends on how the relaxation time changes with energy, and not on its length. The second set of values has scattering in proportion to the density of states, which in doped crystals missed measurements by more, nearly always falling short, and sometimes had the wrong sign.", "The highest power factor is sought among the dopings of 10¹⁷ to 10²¹ per cm³ that give the coefficient the carriers' own sign, and leave the Fermi level within 0.5 eV of the gap.", "Doping only moves the Fermi level in the static crystal's bands, which is crude at 10²¹ per cm³. Phonon drag and polarons are left out, and whether the crystal can be so doped or so heated isn't calculated.", "The remaining notes are on the crystal's structure and ground state.", "The gap of an oxide of Zn, Cd, In or tetravalent Sn in r²SCAN is often half the real one."], "caution": "Some of these results are doubtful; see the notes after them.", "structure": {"cell": {"a": 5.968, "b": 10.457, "c": 5.924, "beta": 108.53}, "sites": [["Mg", "4a", 0, 0.0795, 0], ["Cd", "4a", 0.0026, 0.2433, 0.4986], ["Cd", "4a", 0.4964, 0.0841, 0.4985], ["O", "4a", 0.1088, 0.0676, 0.3522], ["O", "4a", 0.1174, 0.2349, 0.8893], ["O", "4a", 0.1526, 0.4147, 0.3887]], "relaxed_in": "r²SCAN", "starting_structure": "a calculated one from the Alexandria database"}, "values": {"net_doping_per_cm3": [1e+18, 1e+19, 1e+20, 1e+21], "seebeck_coefficient_microvolt_per_K": {"300 K": [-298, -125, -35, null], "600 K": [-391, -203, -69, null], "900 K": [-442, -256, -101, null]}, "seebeck_coefficient_with_scattering_by_density_of_states_microvolt_per_K": {"300 K": [-246, -85, -15, null], "600 K": [-334, -150, -32, null], "900 K": [-385, -197, -53, null]}, "seebeck_coefficient_by_axis_microvolt_per_K": {"best conducting": {"300 K": [-298, -125, -35, null], "600 K": [-390, -202, -69, null], "900 K": [-442, -255, -100, null]}, "second": {"300 K": [-298, -125, -35, null], "600 K": [-391, -203, -69, null], "900 K": [-443, -256, -101, null]}, "third": {"300 K": [-298, -125, -35, null], "600 K": [-391, -203, -69, null], "900 K": [-442, -256, -101, null]}}, "conductivity_over_relaxation_time_1e18_per_ohm_m_s": {"300 K": [0.12, 1.2, 9.3, null], "600 K": [0.11, 1.1, 9.2, null], "900 K": [0.11, 1.0, 8.9, null]}, "conductivity_over_relaxation_time_by_axis_1e18_per_ohm_m_s": {"best conducting": {"300 K": [0.13, 1.2, 9.6, null], "600 K": [0.12, 1.1, 9.4, null], "900 K": [0.11, 1.1, 9.1, null]}, "second": {"300 K": [0.12, 1.2, 9.3, null], "600 K": [0.11, 1.1, 9.2, null], "900 K": [0.11, 1.0, 8.9, null]}, "third": {"300 K": [0.12, 1.1, 9.2, null], "600 K": [0.11, 1.1, 9.0, null], "900 K": [0.11, 1.0, 8.8, null]}}, "undoped_seebeck_coefficient_microvolt_per_K": {"600 K": -751, "900 K": -501}, "undoped_seebeck_coefficient_with_scattering_by_density_of_states_microvolt_per_K": {"600 K": -834, "900 K": -533}, "undoped_seebeck_coefficient_by_axis_microvolt_per_K": {"best conducting": {"600 K": -741, "900 K": -501}, "second": {"600 K": -733, "900 K": -484}, "third": {"600 K": -779, "900 K": -519}}, "undoped_conductivity_over_relaxation_time_1e18_per_ohm_m_s": {"600 K": 0.00036, "900 K": 0.02}, "undoped_conductivity_over_relaxation_time_by_axis_1e18_per_ohm_m_s": {"best conducting": {"600 K": 0.00037, "900 K": 0.021}, "second": {"600 K": 0.00035, "900 K": 0.02}, "third": {"600 K": 0.00035, "900 K": 0.02}}, "undoped_carriers_of_each_sign_per_cm3": {"600 K": 2900000000000000.0, "900 K": 1.8e+17}, "fermi_level_above_the_conduction_band_bottom_eV": {"300 K": [-0.02, 0.07, 0.31, null], "600 K": [-0.1, 0.03, 0.3, null], "900 K": [-0.21, -0.02, 0.28, null]}, "conductivity_mass_in_electron_masses": {"300 K": [0.23, 0.24, 0.3, null], "600 K": [0.25, 0.26, 0.31, null], "900 K": [0.27, 0.27, 0.32, null]}, "seebeck_mass_in_electron_masses": {"300 K": [0.22, 0.22, 0.25, null], "600 K": [0.22, 0.23, 0.26, null], "900 K": [0.23, 0.24, 0.26, null]}, "highest_power_factor_over_relaxation_time_1e10_W_per_m_K2_s": {"300 K": 1.8, "600 K": 5.1, "900 K": 9.3}, "doping_at_that_power_factor_per_cm3": {"300 K": 9e+18, "600 K": 3e+19, "900 K": 6e+19}, "seebeck_coefficient_at_that_power_factor_microvolt_per_K": {"300 K": -132, "600 K": -134, "900 K": -132}, "gap_of_these_bands_eV": 1.04}, "ground_state": {"method": "r²SCAN", "program": "dft", "energy_above_hull_meV_per_atom": 108, "magnetic_order": "none"}, "notes_on_the_results": {"notes": ["The bands have a gap of 1.04 eV, against a gap of 1.05 eV without spin–orbit coupling.", "Within 0.3 eV of their bottom, the conduction bands have minima at Γ (one valley).", "The undoped values hang on the gap, and the coefficient above all on the assumption that electrons and holes have the same relaxation time. At 600 K they hold only for a perfect crystal, since a real one's defects can outnumber so few carriers. At 600 K the coefficient can be tens of μV/K off, since the sums count no state over 18 kT from the Fermi level. At 300 K the gap is too wide for the sums to give them.", "A null Seebeck coefficient at one doping is where the Fermi level would lie over 0.5 eV beyond the gap, which wasn't calculated.", "The remaining notes are on the crystal's structure and ground state.", "Another structure of this formula, one from Alexandria in space group Cmc2_1, lies 23 meV per atom below the crystal."]}, "run_times": {"this_property": ["r²SCAN+SOC single point with band energies, 3 runs (12 atoms, 60 k-points): from 19 s (bands at 40 k-points) to 29 s (bands at 198 k-points) on 16 vCPUs (AMD EPYC), summing to 70 s.", "BoltzTraP2, band interpolation and Boltzmann transport (12 atoms, 18 bands, 285 irreducible k-points): 9 s on 4 vCPUs (Intel Xeon).", "BoltzTraP2, band interpolation and search for valleys (12 atoms, 18 bands, 285 irreducible k-points): 4 s on 4 vCPUs (Intel Xeon).", "Together these used 20 vCPU-minutes."]}}